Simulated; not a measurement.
{"material": "amorphous Zr₃₉Al₃₇Hf₂₄ oxide", "family": "amorphous high-κ oxides", "design": {"base": "Hf", "second": "Al", "second_percent": 37, "third": "Zr", "third_percent": 39, "fourth": null, "fourth_percent": 0, "nitrogen": 0}, "nominal_atomic_percent": {"Al": 13.14, "Hf": 8.53, "O": 64.48, "Zr": 13.85}, "method": "The learned potential PET-MAD-S 1.6 cooled 6 melts of about 101 atoms (starting temperature 4200 to 4500 K) at 92 to 98 K/ps, with its pressure corrected to DFT's, to 45% of their starting temperature, and then to 300 K in a few ps. r²SCAN+rVV10 then relaxed each glass's atoms and volume at 0 K. Springs kept the hot anions from pairing. So fast a quench leaves more disorder than a real glass has, and the composition may really crystallise or unmix. VASP then calculated the cells in r²SCAN+rVV10 at one k-point, without spin. A cell counts as relaxed if no force is over 0.15 eV/Å. A learned potential proposes how the ions follow a strain or a field, and directions in which it slides are pinned. That can leave one cell's modulus a fifth too high. The moduli are Voigt's averages, an upper bound. Neighbours are counted within 1.32 times the cation's usual distance to its three nearest anions, and their means are over the cations. The mean bond length averages each kind of bond's median. The formation energy is from the elements' crystals and molecules, whose runs had their own cutoff and k-meshes, with no correction. The electrons' responses are plain r²SCAN's. The spectrum is of independent electrons on a finer mesh, with the empty bands raised by HSE06's shift. Tauc's line is fitted where α is 30,000 to 200,000 per cm, and no gap is given where it ends well below the cells' lowest transitions. The index is at 633 nm, from ε∞ in a finite field, with that spectrum's dispersion.", "check_against_measurements": {"summary": "Against measurements on dense films and bulk glasses of oxides and oxynitrides, this method's mean error, and its root-mean-square error in a change, were: density 1% low and 5% (45 cases); Young's modulus 18% low and 21% (29 cases); index 1% high and 3% (34 cases); dielectric constant κ 3% low and 37% (76 cases); Tauc gap 13% low and 23% (31 cases, and 1 with no value). Over amorphous materials of all sorts, they were 1% high and 2% for 50 bond lengths, and 1% high and 13% for 53 coordination numbers. No formation energy or thermal conductivity was compared.", "properties": {"density": {"bar": "met", "least_change_taken_as_resolved": "12%"}, "Young's modulus": {"bar": "missed, with an error in a change of 21% (23% among films), against a bar of 11% and 64% for predicting no change", "least_change_taken_as_resolved": "26%"}, "refractive index": {"bar": "missed, with an error in a change of 4.1% among films, against a bar of 3.5% and 19% for predicting no change", "least_change_taken_as_resolved": "7%"}, "dielectric constant κ": {"bar": "missed, with an error in a change of 37% (45% among films), against a bar of 15% and 90% for predicting no change", "least_change_taken_as_resolved": "57%"}, "Tauc gap": {"bar": "missed, with an error in a change of 23%, against a bar of 9% and 39% for predicting no change", "least_change_taken_as_resolved": "26%"}, "mean bond length": {"bar": "missed, with an error in a change of 2.7% among films, against a bar of 2% and 22% for predicting no change", "least_change_taken_as_resolved": "4%"}, "mean coordination number": {"bar": "missed, with an error in a change of 13% (15% among films), against a bar of 10% and 69% for predicting no change", "least_change_taken_as_resolved": "17%"}}}, "known_limit": "In the comparison with measurements, five of nine films with much La or Zr had a calculated κ of 1.6 to 1.8 times the measured one, though two of LaLuO₃ had a third too little. So a rise in κ that comes from adding either may not be real.", "density_g_per_cm3": {"mean": 5.828, "standard_error": 0.039, "cells": 6}, "youngs_modulus_gpa": {"mean": 133.969, "standard_error": 5.149, "cells": 5}, "refractive_index": {"mean": 2.011, "standard_error": 0.004, "cells": 4}, "static_dielectric_constant": {"mean": 17.267, "standard_error": 0.177, "cells": 4}, "tauc_gap_ev": {"mean": 5.394, "standard_error": 0.068, "cells": 4}, "mean_coordination": {"mean": 5.829, "standard_error": 0.057, "cells": 6}, "mean_bond_length_angstrom": {"mean": 2.03, "standard_error": 0.004, "cells": 6}, "formation_energy_ev_per_atom": {"mean": -3.515, "standard_error": 0.008, "cells": 6}, "reuss_lower_bound_on_youngs_modulus_gpa": 98.2, "neighbours": {"Al": {"O": {"number": 4.625, "median_distance_angstrom": 1.805}}, "Hf": {"O": {"number": 6.538, "median_distance_angstrom": 2.11}}, "O": {"Al": {"number": 0.944, "median_distance_angstrom": 1.805}, "Hf": {"number": 0.867, "median_distance_angstrom": 2.11}, "Zr": {"number": 1.401, "median_distance_angstrom": 2.131}}, "Zr": {"O": {"number": 6.536, "median_distance_angstrom": 2.131}}}, "spectrum": {"note": "Near and below the gap it includes the defect states that so fast a quench leaves.", "photon_energy_ev": [4.4, 4.9, 5.4, 5.9, 6.4, 6.9, 7.4, 7.9, 8.4], "epsilon_2": [0.0, 0.004, 0.044, 0.335, 1.199, 2.443, 3.473, 4.231, 4.658]}, "notes_on_the_results": {"remarks": ["Cell 3 gave no elastic constants. They came out unstable, which this method's noise can cause.", "HSE06's highest filled and lowest empty levels at Γ, which may be a defect's, lie 5.29, 5.40, 4.87, 5.26 eV apart in the cells. It puts the six levels on each side of the gap 1.17 eV further apart, on average, than r²SCAN does.", "Tauc's line is fitted to the cells' mean r²SCAN spectrum of independent electrons, raised by that much, where α is 30,000 to 200,000 cm⁻¹. α first reaches 10,000 cm⁻¹ at 5.55 eV and 100,000 cm⁻¹ at 6.20 eV.", "The cells' own indices are 2.001, 2.006, 2.016, 2.019, and those cells' mean density is 5.883 g/cm³."]}, "run_times": ["melt and quench on the learned potential PET-MAD-S 1.6 (with VASP's single points, to correct its pressure), 6 runs (96 to 104 atoms): 6,484 to 11,280 s each on 4 vCPUs (AMD EPYC).", "r²SCAN+rVV10 relaxation in VASP, 6 runs (96 to 104 atoms): 236 to 465 s each on 16 vCPUs (AMD EPYC, Intel Xeon).", "r²SCAN response to a field in VASP, 4 runs (96 to 104 atoms): 1,014 to 2,715 s each on 16 vCPUs (AMD EPYC, Intel Xeon).", "r²SCAN+rVV10 force constants in VASP, 4 runs (96 to 104 atoms): 458 to 872 s each on 16 vCPUs (AMD EPYC, Intel Xeon).", "r²SCAN+rVV10 elastic constants in VASP, 5 runs (96 to 104 atoms): 673 to 1,667 s each on 16 vCPUs (AMD EPYC, Intel Xeon).", "HSE06 levels in VASP, 4 runs (96 to 104 atoms): 158 to 248 s each on 16 vCPUs (AMD EPYC, Intel Xeon).", "r²SCAN optical spectrum in VASP, 4 runs (96 to 104 atoms): 539 to 900 s each on 16 vCPUs (AMD EPYC, Intel Xeon).", "r²SCAN+rVV10 elastic constants in VASP, with no result: 753 s on 16 vCPUs (Intel Xeon)."]}